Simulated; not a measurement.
{"formula": "Ga2Al2As2O9", "space_group": "Pbam", "property": "point defect", "of": {"defect": "Ga on As's site"}, "method": {"name": "DD-RSH-CAM supercell at one k-point, with the atoms held where r²SCAN left them after a search in PBEsol, and corrected for its size", "program": "VASP 6.6.1, with our DFT code for the band gap and the permittivities, and pydefect 0.10.1 for the correction"}, "notes": ["Charges from 0 to −2 were calculated, in a supercell of 60 atoms whose images lie 9.6 Å apart. There, at one mean-value k-point, away from Γ, VASP relaxed eight defect structures with PBEsol, and then, with r²SCAN, the best at each charge that the defect held. A relaxation stops, often at its first step in the second functional, once it is predicted to gain under 4 meV more in the first or 8 meV in the second, and that gain is counted. One that runs out of steps may have up to 50 meV left. The size correction (after Kumagai and Oba) uses a static permittivity of 10.0 to 11.3 by axis.", "Only the nearest neighbours are listed, so longer bonds may be left out.", "In our tests on nine oxides of Zn, Cd or main-group metals, DD-RSH-CAM's gap was always wider than the measured one, by 0.7 eV on average. So this gap may be too wide, and levels may lie nearer one edge or both than is given.", "The remaining notes are on the crystal's structure and ground state.", "The gap in r²SCAN is typically 20 to 30% too narrow, by our tests."], "caution": "Some of these results are doubtful; see the notes after them.", "structure": {"cell": {"a": 7.787, "b": 7.935, "c": 5.645}, "sites": [["Ga", "4g", 0.1559, 0.3376, 0], ["Al", "4e", 0, 0, 0.245], ["As", "4h", 0.1892, 0.6851, 0.5], ["O", "2c", 0, 0.5, 0], ["O", "4g", 0.1177, 0.8988, 0], ["O", "4h", 0.1354, 0.9082, 0.5], ["O", "8i", 0.1501, 0.1942, 0.2664]], "relaxed_in": "r²SCAN", "starting_structure": "a guess, made by putting other elements into another crystal's structure, and relaxing or resizing it with learned potentials"}, "values": {"host_band_gap_eV": 6.32, "stable_charges": [0, -1, -2], "further_charges_may_be_stable": true, "transition_levels": [{"charges": "0/-1", "above_valence_band_eV": 4.51, "below_conduction_band_eV": 1.81}, {"charges": "-1/-2", "above_valence_band_eV": 5.37, "below_conduction_band_eV": 0.95}]}, "ground_state": {"method": "r²SCAN", "program": "our DFT code", "energy_above_hull_meV_per_atom": 0, "magnetic_order": "none"}, "notes_on_the_results": {"notes": ["VASP then ran DD-RSH-CAM on three of the defect's structures and on the perfect cell, with the atoms held. Those are the states that were stable in r²SCAN or might become so, and the hybrid hasn't tested any other charge. The valence-band top is the perfect cell's highest level, moved by r²SCAN's step from its k-point to the true top, and the gap of 6.3 eV is DD-RSH-CAM's by our DFT code. DD-RSH-CAM's share of exact exchange falls from 100% at short range to 28% at long range, which is the inverse of the crystal's electronic permittivity, and is half way between at 0.3 Å.", "As the Fermi level rises through the gap, the defect's charge goes from 0 to −1, then −2. (0/−1) lies 4.51 eV above the valence-band top and 1.81 eV below the conduction-band bottom. (−1/−2) lies 5.37 eV above the valence-band top and 0.95 eV below the conduction-band bottom. No positive state was found to be stable in the gap.", "Counting from the valence-band top, the study from r²SCAN's energies, in HSE06's gap of 5.0 eV, has (0/−1) at 3.23 eV; (−1/−2) at 4.14 eV. That puts (0/−1) 1.77 eV and (−1/−2) 0.86 eV below HSE06's conduction-band bottom.", "At a charge of −2, it has 3 O at 2.05 to 2.10 Å, where As had 3 O at 1.82 Å. At a charge of −1, with one unpaired electron and 61% of the atoms' spin on one Ga, it has 3 O at 1.90 Å, where As had 3 O at 1.82 Å. At a charge of 0, it has 3 O at 1.78 Å, where As had 3 O at 1.82 Å, and lies 0.5 Å off the site.", "At a charge of −2, DD-RSH-CAM leaves a force of 0.9 eV/Å, net of any in the perfect cell, on an atom, so that state might gain up to some tenths of an eV by relaxing.", "No run was made at a positive charge, since the search stops where PBEsol shows no level of the defect's own for more holes, so such a state isn't ruled out."], "on_the_method": {"known_error": "This sort of defect wasn't checked systematically, but donors' levels deeper than 0.1 eV were 0.4 eV from measured ones on average, and anion vacancies' 0.2 eV."}}, "run_times": {"this_property": ["Our DFT code, r²SCAN DFPT permittivity and Born charges with their ground state (30 atoms, 24 k-points, further k-points of its own for the field's response): 19 s on 16 vCPUs (AMD EPYC).", "Our DFT code, RPA@r²SCAN dielectric matrix at one q-point with its ground state (30 atoms, 2 k-points, 1,455 empty bands, 150 eV screening cutoff): 44 s on 16 vCPUs (Intel Xeon).", "Our DFT code, DD-RSH-CAM single point (30 atoms, 16 k-points): 44 s on 16 vCPUs (AMD EPYC).", "Our DFT code, DD-RSH-CAM's screened stand-in single point with band energies (30 atoms, 16 k-points, bands at 2 k-points): 1.8 min on 16 vCPUs (AMD EPYC).", "Our DFT code, r²SCAN single point (30 atoms, 24 k-points): 20 s on 4 vCPUs (Intel Xeon).", "Our DFT code, HSE06 single point with band energies (30 atoms, 16 k-points, bands at 2 k-points): 2.4 min on 16 vCPUs (Intel Xeon).", "Our DFT code, r²SCAN single point with band energies (30 atoms, 54 k-points, bands at 4 k-points): 34 s on 4 vCPUs (Intel Xeon).", "Our DFT code, r²SCAN DFPT Γ-point phonons, permittivity and Born charges with their ground state (30 atoms, 24 k-points, further k-points of its own for the field's response): 80 s on 16 vCPUs (Intel Xeon).", "pydefect, finite-size charge corrections, 9 runs: 2 to 3 s each on 4 vCPUs, summing to 21 s.", "Its runs, timed or not, include those on the perfect crystal, and the semilocal search for the defect's structures."]}}